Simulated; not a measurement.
{"formula": "ZnSe", "space_group": "R3m", "property": "phonon spectrum", "method": {"name": "harmonic phonons by finite displacements in r²SCAN", "program": "The DFT code for the forces and phonopy 4.13 for the dynamical matrices, with our own scripts for the force constants, their interpolation and the sums", "known_error": "In our tests of r²SCAN on insulators without moments, the highest optical frequency at Γ, without any longitudinal shift, was typically 1.3% from the measured one (91 crystals) and the entropy at 298 K 1.2% (62), with nine in ten within about 6 and 4%, but one soft polar mode was 30% too low. Those tests had phonopy's usual interpolation, and not this one, which hasn't been tested against measurement. It's least sure for the softest sound waves, which it can make too stiff or too soft, and so for the displacements, above all in layers, chains or molecules."}, "notes": ["The force constants are from frozen waves at 4 distinct wavevectors, on a superlattice that is at least 8 Å across.", "The LO–TO splitting is from Born charges and ε∞ found by perturbation theory with r²SCAN.", "The optical frequencies at Γ are without the shift of the longitudinal modes.", "On a superlattice under 10 Å across the displacements may be off by 5% or more, since it has few of the long waves on which they rest.", "The sums over the modes are given whether or not the crystal survives to each temperature, and leave out anharmonicity and thermal expansion.", "An instability between the calculated wavevectors could be missed, as could a weak one to a uniform strain.", "The Debye temperature is that of a Debye spectrum with the same mean frequency, and can lie far from the usual one, which rests on the sound waves.", "Wavevectors q are in the reciprocal axes of the conventional cell.", "The remaining notes are on the crystal's structure and ground state.", "The gap in r²SCAN is typically 20 to 30% too narrow, by our tests."], "values": {"has_imaginary_modes": false, "highest_frequency_cm-1": 249, "optical_frequencies_at_gamma_cm-1": [33, 33, 34, 34, 51, 51, 51, 51, 55, 55, 79, 79, 142, 143, 173, 202, 202, 203, 203, 204, 205, 205, 205, 205, 205, 205, 206, 206, 213, 228, 228, 243, 243], "highest_longitudinal_frequency_at_gamma_cm-1": 249, "frequencies_at_zone_boundary_cm-1": {"q = (0, 0, 3/2)": [18, 18, 18, 18, 40, 41, 44, 44, 45, 45, 54, 54, 54, 54, 113, 114, 164, 164, 202, 202, 203, 203, 205, 205, 205, 205, 205, 205, 206, 206, 218, 218, 236, 237, 247, 247], "q = (0, 1/2, 1)": [55, 59, 63, 64, 68, 71, 71, 72, 80, 82, 84, 85, 158, 160, 165, 170, 177, 191, 197, 204, 205, 206, 206, 206, 207, 208, 208, 208, 209, 210, 211, 212, 218, 218, 220, 220], "q = (1/2, 0, 1/2)": [58, 58, 64, 67, 68, 68, 71, 72, 74, 76, 88, 88, 158, 159, 166, 169, 182, 185, 200, 201, 206, 206, 206, 206, 207, 208, 208, 209, 209, 210, 212, 212, 215, 217, 220, 221]}, "dispersion_cm-1": {"(ζ, 0, 0)": {"ζ = 0": [0, 0, 0, 33, 33, 34, 34, 51, 51, 51, 51, 55, 55, 79, 79, 142, 143, 173, 202, 202, 203, 203, 204, 205, 205, 205, 205, 205, 206, 206, 213, 228, 228, 243, 243, 248], "ζ = 3/4*": [44, 45, 48, 52, 59, 60, 64, 67, 67, 79, 91, 98, 102, 114, 129, 137, 157, 164, 200, 204, 205, 205, 206, 206, 206, 206, 207, 208, 208, 211, 216, 218, 223, 230, 235, 238], "ζ = 3/2": [55, 59, 63, 64, 68, 71, 71, 72, 80, 82, 84, 85, 158, 160, 165, 170, 177, 191, 197, 204, 205, 206, 206, 206, 207, 208, 208, 208, 209, 210, 211, 212, 218, 218, 220, 220]}, "(ζ, ζ, 0)": {"ζ = 0": [0, 0, 0, 33, 33, 34, 34, 51, 51, 51, 51, 55, 55, 79, 79, 142, 143, 173, 202, 202, 203, 203, 204, 205, 205, 205, 205, 205, 206, 206, 213, 228, 228, 243, 243, 248], "ζ = 1/3*": [61, 67, 67, 68, 70, 77, 104, 106, 109, 109, 111, 112, 156, 162, 162, 163, 163, 167, 191, 192, 192, 193, 193, 194, 210, 211, 211, 212, 213, 215, 218, 218, 219, 220, 220, 220], "ζ = 1/2": [55, 59, 63, 64, 68, 71, 71, 72, 80, 82, 84, 85, 158, 160, 165, 170, 177, 191, 197, 204, 205, 206, 206, 206, 207, 208, 208, 208, 209, 210, 211, 212, 218, 218, 220, 220]}, "(0, 0, ζ)": {"ζ = 0": [0, 0, 0, 33, 33, 34, 34, 51, 51, 51, 51, 55, 55, 79, 79, 142, 143, 173, 202, 202, 203, 203, 205, 205, 205, 205, 205, 205, 206, 206, 213, 228, 228, 243, 243, 249], "ζ = 3/4*": [9, 9, 20, 26, 26, 40, 40, 48, 48, 53, 53, 55, 55, 60, 97, 129, 154, 170, 202, 202, 203, 203, 205, 205, 205, 205, 205, 205, 206, 206, 215, 223, 232, 240, 246, 248], "ζ = 3/2": [18, 18, 18, 18, 40, 41, 44, 44, 45, 45, 54, 54, 54, 54, 113, 114, 164, 164, 202, 202, 203, 203, 205, 205, 205, 205, 205, 205, 206, 206, 218, 218, 236, 237, 247, 247]}}, "density_of_states": {"bin_width_cm-1": 20, "percent_of_modes": [0, 1, 7, 15, 9, 3, 2, 5, 6, 5, 39, 6, 1]}, "mean_frequency_cm-1": 154, "mean_frequency_by_element_cm-1": {"Zn": 148, "Se": 160}, "debye_temperature_of_the_mean_frequency_K": 295, "widest_gap_cm-1": 0, "zero_point_energy_meV_per_atom": 28.6, "vibrational_free_energy_meV_per_atom": {"50 K": 28, "100 K": 23, "200 K": 2, "298 K": -30, "600 K": -173, "1000 K": -421}, "vibrational_entropy_J_per_K_mol_atoms": {"50 K": 4.6, "100 K": 13.2, "200 K": 26.9, "298 K": 36.1, "600 K": 53.0, "1000 K": 65.7}, "isochoric_heat_capacity_J_per_K_mol_atoms": {"50 K": 8.2, "100 K": 16.6, "200 K": 22.2, "298 K": 23.7, "600 K": 24.6, "1000 K": 24.8}, "isochoric_specific_heat_at_298_K_J_per_g_K": 0.328, "mean_on_site_force_constant_N_per_m": {"Zn": 100, "Se": 138}, "rms_displacement_along_one_axis_at_298_K_Å": {"Zn": 0.113, "Se": 0.098}, "rms_displacement_along_one_axis_at_0_K_Å": {"Zn": 0.048, "Se": 0.042}, "rms_displacement_by_axis_at_298_K_Å": {"Zn": {"c": 0.113, "perpendicular to c": 0.113}, "Se": {"c": 0.097, "perpendicular to c": 0.099}}}, "measured": ["Measured on ZnSe (sphalerite, F-43m): Debye temperature 278 K (0 K).", "Measured on ZnSe (zincblende, F-43m): Debye temperature 271 K (calorimetric, low-temperature limit).", "Measured on ZnSe (F-43m): Debye temperature 271.7 K (calorimetric, extrapolated to 0 K).", "Measured on ZnSe (sphalerite, F-43m): heat capacity 49 J/(mol K).", "Measured on ZnSe (F-43m): heat capacity 49 J/(mol K) (polycrystal, CVD).", "Measured on ZnSe (F-43m): heat capacity 49 J/(mol K), or 24.5 J/(K·mol of atoms) (300 K).", "Measured on ZnSe (zincblende, F-43m): highest zone-centre phonon 207 cm⁻¹ (Raman scattering).", "Measured on ZnSe (zinc blende, F-43m): highest zone-centre phonon 205 cm⁻¹ (powder, 300 K, Raman scattering).", "Measured on ZnSe (cubic, F-43m): standard entropy 71.1 J/(mol K) (298 K).", "Measured on ZnSe (F-43m): standard entropy 16.8 cal/(mol K), or 35.1 J/(K·mol of atoms) (298 K).", "Measured on ZnSe (α, F-43m): standard entropy 68.1 J/(mol K) (298.15 K, Knudsen effusion).", "Measured on ZnSe (zincblende, F-43m): zone-centre LO phonon 250 cm⁻¹.", "Measured on ZnSe (cubic, F-43m): zone-centre LO phonon 253 cm⁻¹ (298 K, Raman scattering)."], "structure": {"cell": {"a": 4.004, "c": 58.965}, "sites": [["Zn", "3a", 0, 0, 0], ["Zn", "3a", 0, 0, 0.1112], ["Zn", "3a", 0, 0, 0.2224], ["Zn", "3a", 0, 0, 0.3889], ["Zn", "3a", 0, 0, 0.6112], ["Zn", "3a", 0, 0, 0.8334], ["Se", "3a", 0, 0, 0.0416], ["Se", "3a", 0, 0, 0.1528], ["Se", "3a", 0, 0, 0.264], ["Se", "3a", 0, 0, 0.4306], ["Se", "3a", 0, 0, 0.6528], ["Se", "3a", 0, 0, 0.8751]], "relaxed_in": "r²SCAN", "starting_structure": "a calculated one from the Alexandria database"}, "ground_state": {"method": "r²SCAN", "program": "dft", "energy_above_hull_meV_per_atom": 0, "magnetic_order": "none"}, "notes_on_the_results": {"notes": ["For the interpolation, each force constant, apart from the dipoles' part, which is summed by Ewald's method, is shared among its pair's periodic images, with weights that fall as the seventh power of their distance, and the shares are then adjusted to meet Born and Huang's conditions of rotational invariance and zero stress. That leaves the modes at the superlattice's own wavevectors as they were calculated.", "The zone's boundary is listed only where a wave doubles the cell. The softest mode there has 54% of its kinetic energy on Se and 46% on Zn, and moves the atoms mostly perpendicular to c.", "The spectrum has no gap wider than 6 cm⁻¹.", "The dispersion's lines are in the reciprocal axes of the conventional cell, and run from Γ up to the wave that doubles the primitive cell. A point with * is interpolated, which is least sure for the lowest branches, and can make a real mode imaginary, or an imaginary one real. At ζ = 0 the longitudinal modes have their shift for that direction. On a superlattice under 10 Å across, a low mode with * can be off by half or more, as one was in our test of HfVGe."]}, "run_times": {"this_property": ["r²SCAN single point (12 atoms, 128 k-points): 22 s on 4 vCPUs (AMD EPYC).", "r²SCAN single point, 84 runs: from 10 s (12 atoms, 128 k-points) to 54 s (24 atoms, 64 k-points) on 16 vCPUs, summing to 42 min.", "r²SCAN DFPT permittivity and Born charges with their ground state (12 atoms, 64 k-points, 432-point k-mesh for the density and further k-points of its own for the field's response): 87 s on 16 vCPUs (AMD EPYC).", "phonopy, phonon spectrum and thermal properties from given force constants (12 atoms): 4 s on 4 vCPUs (AMD EPYC).", "phonopy, phonon spectrum and thermal properties from given force constants (12 atoms): 12 s on 1 vCPU (Intel Xeon).", "phonopy, phonon density of states from given force constants (12 atoms): 4 s on 1 vCPU (Intel Xeon).", "phonopy, phonon dispersion from given force constants (12 atoms): 1 s on 1 vCPU (Intel Xeon).", "Together these used 12 vCPU-hours."]}}